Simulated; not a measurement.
{"material": "amorphous SiO₂/largely crystalline HfO₂ with an oxide layer of 75% Ti and 25% Y", "family": "dipole layers between amorphous silica and largely crystalline hafnia", "design": {"dopant": "Ti", "codopant": "Y", "share": 25}, "added_cations_1e14_per_cm2": {"Ti": 5.44, "Y": 1.81}, "method": "Learned potentials made this structure. NEP89 quenched the two films, and PET-MAD relaxed them, and then, with every mass set to 25 u, melted the middle of the stack at 5000 K, held it at 3200 K for 4.5 ps, cooled it to 1400 K in 9 ps and then to 100 K, and relaxed it. r²SCAN at 500 eV (PAW, Γ point, dipole correction) then relaxed it for up to 12 steps, towards 0.12 eV/Å. Atoms tagged 0 stayed where the potentials put them, and those tagged 2 moved as one body. The undoped stacks' and crystalline oxides' values were calculated beforehand in the DFT code, with the same PAW files. A threshold shift is the vacuum step of a blank, which is the same stack with a layer of HfO₂, less this stack's.", "check_against_measurements": "This method missed its check: for six elements, differences between mean shifts were 0.32 V off, where 0.25 was allowed and predicting no change gives 0.44. That supports a large change's direction, and not its size. The other quantities are unchecked. Measured with Ti alone, in other stacks: about +0.25 V for 1 nm of its oxide (Maeng et al., Applied Physics Letters 96, 082905, 2010). Measured with Y alone, in other stacks: −0.14 V for 0.1 nm of its oxide, and −0.22 V for 0.7 nm (Zheng et al., IEEE Transactions on Electron Devices, 2022).", "limits": "There is no silicon channel, gate metal or fixed charge, and the layer was put at the interface by hand. The potentials have no explicit long-range electrostatics. PET-MAD's energies favour large dipoles more than r²SCAN's do, so it probably exaggerates differences between layers. The slab's free faces can set its gap. The melt's height is fixed by an assumed volume for each oxide, which the added thickness mostly repeats.", "note": "This is one small glass. Its step scatters from glass to glass by 0.6 to 1.2 V, depending on the layer, so only the mean of many is a prediction. A state's shares are as the DFT code divides it among the atoms, and another division would give other shares.", "zero_of_the_shifts": "The blank only adds HfO₂ to HfO₂, which should shift nothing, yet its vacuum step lies 0.26 ± 0.05 V from that of the stack with no layer, for an unknown cause. So the zero of these shifts is unsure by about that much, and those from the blank were mostly more negative than the measured ones. This layer's mean shift is negative from the blank and positive from the stack with no layer, so the calculation doesn't show which way it moves a threshold.", "threshold_shift_of_all_cells_V": {"mean": -0.105, "standard_error": 0.063, "cells": 127, "mean_from_the_stack_with_no_layer": 0.158}, "r2SCAN": {"vacuum_step_hafnia_less_silica_eV": -1.239, "slab_gap_eV": 2.897, "highest_filled_state_shares": {"O": 0.95, "Si": 0.0, "Hf": 0.05, "Ti": 0.0, "Y": 0.0}, "lowest_empty_state_shares": {"O": 0.22, "Si": 0.0, "Hf": 0.03, "Ti": 0.75, "Y": 0.0}, "threshold_shift_V": -0.421, "largest_force_left_eV_per_angstrom": 0.095, "dopants": {"Ti": {"effective_coordination_number": 4.38, "oxygen_bond_angstrom": 1.874, "share_of_its_oxygens_on_Si": 0.3, "share_of_its_oxygens_on_Hf": 0.55}, "Y": {"effective_coordination_number": 5.87, "oxygen_bond_angstrom": 2.3, "share_of_its_oxygens_on_Si": 0.5, "share_of_its_oxygens_on_Hf": 0.58}}, "Si_O_Si_bridges": 42, "oxygens_on_one_Si": 12, "O_O_bonds": 0}, "structure_from_the_learned_potentials": {"cell_angstrom": [10.5, 10.5, 29.0], "elements": "O O O O O O Si O O O O Si O Si O O O O O O Si Si O O O Si O O Si Si O O Si O O O Si Si O O O Si O Si O Si O O O O O Si Si Si O O Si Si O Si O Si O Si O O O Si O O O Si O Hf Hf O O Hf O Hf Hf O O Hf O O Hf O O O O O Hf Hf Hf O O O O O O Hf O Hf O O O Hf O Hf O Hf Hf Hf O O Hf O O O O O O Hf O O O O O O O O Hf O O O Hf Hf O O Hf Hf O O O O O O O O O O O O Ti Ti O Ti O Y O Ti Y Ti Ti O O", "tags": "01110010100100101010101110010100001011001011010001100111001001001101110112221122112222222111111122212222122211122111112121111222112112212122211111111111111111111111111", "positions_angstrom": [[5.513, 0.102, 5.556], [9.651, 0.623, 9.823], [0.401, 5.992, 12.676], [6.653, 7.184, 10.195], [1.048, 9.253, 6.32], [4.401, 6.578, 8.445], [4.322, 3.354, 9.664], [0.268, 1.223, 5.515], [4.223, 1.9, 10.468], [9.171, 1.807, 7.501], [7.974, 6.078, 5.387], [5.257, 6.025, 16.246], [6.774, 4.021, 6.366], [9.333, 6.546, 8.129], [6.771, 2.744, 11.844], [2.059, 8.61, 8.634], [8.796, 8.818, 10.88], [5.366, 3.629, 8.447], [9.243, 6.58, 9.726], [2.837, 3.448, 9.007], [5.301, 7.596, 9.377], [8.251, 4.642, 6.166], [4.477, 4.463, 10.814], [8.318, 6.498, 12.144], [4.375, 3.32, 13.303], [6.03, 10.327, 8.57], [4.247, 4.987, 6.402], [6.389, 0.409, 10.05], [10.263, 1.562, 8.654], [2.639, 8.624, 10.159], [8.074, 7.434, 7.574], [4.642, 2.486, 6.148], [9.298, 1.867, 5.881], [9.106, 3.44, 5.444], [0.022, 0.056, 12.214], [2.879, 0.58, 6.055], [6.615, 1.173, 11.543], [1.667, 6.045, 11.7], [4.71, 0.629, 8.03], [7.489, 8.835, 5.46], [2.869, 1.075, 12.831], [4.408, 0.924, 6.44], [1.8, 7.549, 11.061], [2.964, 1.158, 11.18], [7.22, 0.104, 7.517], [4.352, 4.76, 12.417], [5.75, 8.758, 8.333], [9.016, 5.047, 7.555], [2.831, 7.26, 6.499], [9.016, 5.101, 14.276], [2.601, 10.191, 10.615], [1.318, 0.357, 6.436], [1.547, 7.996, 7.226], [1.508, 3.466, 9.939], [2.951, 5.575, 12.568], [1.37, 4.941, 10.547], [7.268, 7.373, 6.141], [4.265, 6.544, 6.823], [5.432, 0.619, 12.584], [5.257, 3.793, 6.834], [1.049, 0.831, 7.973], [9.467, 6.35, 13.296], [5.643, 7.14, 6.18], [7.098, 10.354, 5.905], [1.697, 2.23, 11.037], [4.194, 8.198, 10.387], [0.276, 7.023, 7.509], [9.248, 10.354, 11.2], [1.069, 5.519, 15.685], [0.174, 3.044, 9.168], [8.124, 0.929, 5.243], [8.196, 7.313, 10.739], [5.376, 5.922, 17.89], [0.404, 1.885, 23.326], [0.404, 7.14, 23.324], [5.657, 3.038, 23.748], [3.736, 0.935, 15.457], [1.962, 7.002, 16.634], [9.158, 8.29, 23.749], [9.155, 9.725, 22.22], [1.801, 3.302, 18.37], [9.192, 10.07, 19.962], [2.149, 8.288, 23.75], [7.404, 7.142, 23.329], [7.404, 0.636, 21.74], [3.903, 0.636, 21.738], [2.154, 4.474, 22.228], [5.654, 8.29, 23.757], [9.154, 5.848, 23.698], [5.721, 4.666, 20.073], [5.607, 10.004, 20.063], [3.243, 9.806, 17.454], [0.736, 0.497, 19.63], [1.844, 0.49, 16.615], [7.243, 0.467, 19.457], [9.665, 7.87, 13.88], [7.408, 3.362, 21.933], [3.904, 5.887, 21.742], [0.407, 5.879, 21.745], [7.695, 4.935, 18.154], [0.406, 3.353, 21.935], [3.904, 7.138, 23.329], [5.651, 0.598, 23.694], [2.153, 9.723, 22.219], [0.452, 7.316, 18.134], [0.404, 8.603, 21.926], [2.157, 5.846, 23.699], [5.656, 4.479, 22.223], [2.982, 7.17, 18.582], [3.983, 5.674, 19.537], [7.994, 10.495, 17.614], [5.654, 9.726, 22.225], [9.158, 4.476, 22.226], [7.12, 6.308, 19.568], [9.126, 7.206, 19.905], [9.231, 4.625, 20.16], [8.997, 3.442, 18.486], [2.268, 1.383, 18.545], [2.152, 3.035, 23.756], [7.504, 7.915, 18.306], [3.904, 3.361, 21.938], [0.06, 2.35, 19.306], [2.011, 4.81, 20.018], [4.045, 8.857, 19.251], [6.365, 10.076, 15.614], [9.153, 0.595, 23.693], [3.905, 8.61, 21.94], [0.404, 0.629, 21.741], [0.192, 4.596, 17.97], [0.323, 10.214, 17.801], [7.403, 5.888, 21.745], [3.761, 6.539, 15.919], [9.414, 8.631, 18.376], [9.154, 3.038, 23.753], [5.652, 5.848, 23.697], [5.277, 7.319, 19.949], [7.404, 1.892, 23.322], [0.181, 5.936, 19.644], [7.403, 8.61, 21.938], [2.153, 0.593, 23.691], [3.903, 1.888, 23.324], [10.491, 3.893, 15.456], [2.231, 9.655, 20.096], [6.408, 2.012, 14.815], [5.753, 4.544, 15.781], [5.626, 5.519, 12.968], [1.242, 8.638, 15.774], [8.988, 8.458, 16.337], [3.657, 4.016, 18.234], [1.308, 2.601, 16.484], [5.402, 8.947, 17.608], [5.651, 1.312, 17.713], [6.37, 7.117, 15.719], [0.385, 2.862, 13.801], [4.889, 0.054, 16.712], [4.73, 1.629, 13.91], [8.894, 0.229, 14.955], [6.953, 8.542, 16.611], [8.824, 2.782, 16.432], [5.821, 3.614, 17.898], [7.449, 2.388, 19.201], [10.087, 9.151, 15.046], [6.899, 4.042, 13.748], [0.973, 1.251, 13.231], [7.752, 1.05, 15.934], [8.028, 0.509, 12.0], [0.901, 0.335, 14.777]]}, "structure_after_r2SCAN": {"cell_angstrom": [10.5, 10.5, 29.0], "elements": "O O O O O O Si O O O O Si O Si O O O O O O Si Si O O O Si O O Si Si O O Si O O O Si Si O O O Si O Si O Si O O O O O Si Si Si O O Si Si O Si O Si O Si O O O Si O O O Si O Hf Hf O O Hf O Hf Hf O O Hf O O Hf O O O O O Hf Hf Hf O O O O O O Hf O Hf O O O Hf O Hf O Hf Hf Hf O O Hf O O O O O O Hf O O O O O O O O Hf O O O Hf Hf O O Hf Hf O O O O O O O O O O O O Ti Ti O Ti O Y O Ti Y Ti Ti O O", "tags": "01110010100100101010101110010100001011001011010001100111001001001101110112221122112222222111111122212222122211122111112121111222112112212122211111111111111111111111111", "positions_angstrom": [[5.513, 0.102, 5.556], [9.632, 0.61, 9.794], [0.382, 5.95, 12.611], [6.624, 7.154, 10.175], [1.048, 9.253, 6.32], [4.401, 6.578, 8.445], [4.32, 3.368, 9.652], [0.268, 1.223, 5.515], [4.228, 1.919, 10.451], [9.171, 1.807, 7.501], [7.974, 6.078, 5.387], [5.258, 6.037, 15.985], [6.774, 4.021, 6.366], [9.333, 6.546, 8.129], [6.738, 2.748, 11.791], [2.059, 8.61, 8.634], [8.731, 8.812, 10.853], [5.366, 3.629, 8.447], [9.24, 6.579, 9.721], [2.837, 3.448, 9.007], [5.282, 7.602, 9.374], [8.251, 4.642, 6.166], [4.468, 4.506, 10.764], [8.278, 6.438, 12.084], [4.321, 3.378, 13.215], [6.03, 10.327, 8.57], [4.247, 4.987, 6.402], [6.396, 0.407, 10.034], [10.263, 1.562, 8.654], [2.626, 8.644, 10.155], [8.074, 7.434, 7.574], [4.642, 2.486, 6.148], [9.298, 1.867, 5.881], [9.106, 3.44, 5.444], [0.009, 0.014, 12.154], [2.879, 0.58, 6.055], [6.61, 1.175, 11.506], [1.647, 6.076, 11.645], [4.71, 0.629, 8.03], [7.489, 8.835, 5.46], [2.863, 1.107, 12.777], [4.408, 0.924, 6.44], [1.757, 7.592, 11.048], [2.965, 1.176, 11.138], [7.22, 0.104, 7.517], [4.337, 4.819, 12.358], [5.75, 8.758, 8.333], [9.016, 5.047, 7.555], [2.831, 7.26, 6.499], [9.009, 5.151, 14.228], [2.592, 10.215, 10.58], [1.318, 0.357, 6.436], [1.547, 7.996, 7.226], [1.499, 3.488, 9.91], [2.951, 5.65, 12.496], [1.371, 4.973, 10.487], [7.268, 7.373, 6.141], [4.265, 6.544, 6.823], [5.421, 0.608, 12.516], [5.257, 3.793, 6.834], [1.049, 0.831, 7.973], [9.456, 6.361, 13.205], [5.643, 7.14, 6.18], [7.098, 10.354, 5.905], [1.686, 2.243, 11.002], [4.177, 8.211, 10.38], [0.276, 7.023, 7.509], [9.221, 10.336, 11.163], [1.134, 5.545, 15.462], [0.162, 3.05, 9.155], [8.124, 0.929, 5.243], [8.16, 7.297, 10.707], [5.364, 5.914, 17.624], [0.386, 1.868, 23.039], [0.386, 7.123, 23.037], [5.639, 3.021, 23.46], [3.743, 0.965, 15.303], [1.994, 7.05, 16.374], [9.14, 8.272, 23.462], [9.137, 9.708, 21.933], [1.795, 3.291, 18.121], [9.176, 10.053, 19.687], [2.131, 8.27, 23.463], [7.386, 7.124, 23.042], [7.386, 0.618, 21.452], [3.885, 0.618, 21.45], [2.136, 4.457, 21.94], [5.637, 8.272, 23.469], [9.137, 5.83, 23.41], [5.713, 4.646, 19.788], [5.595, 9.974, 19.784], [3.259, 9.786, 17.228], [0.714, 0.485, 19.365], [1.877, 0.518, 16.409], [7.219, 0.462, 19.197], [9.65, 7.909, 13.669], [7.39, 3.345, 21.645], [3.886, 5.87, 21.455], [0.389, 5.861, 21.457], [7.678, 4.915, 17.884], [0.388, 3.335, 21.648], [3.886, 7.121, 23.041], [5.633, 0.58, 23.407], [2.135, 9.706, 21.932], [0.448, 7.299, 17.847], [0.386, 8.585, 21.639], [2.139, 5.828, 23.411], [5.638, 4.461, 21.936], [2.976, 7.15, 18.32], [3.977, 5.649, 19.259], [8.014, 10.513, 17.365], [5.636, 9.709, 21.938], [9.14, 4.459, 21.939], [7.105, 6.298, 19.288], [9.119, 7.189, 19.623], [9.228, 4.616, 19.879], [8.97, 3.416, 18.244], [2.275, 1.381, 18.332], [2.134, 3.017, 23.468], [7.508, 7.904, 18.026], [3.887, 3.344, 21.651], [0.05, 2.339, 19.034], [1.988, 4.798, 19.73], [4.036, 8.836, 18.995], [6.384, 10.074, 15.383], [9.135, 0.578, 23.406], [3.887, 8.592, 21.652], [0.386, 0.611, 21.454], [0.157, 4.565, 17.661], [0.335, 10.196, 17.54], [7.385, 5.871, 21.458], [3.792, 6.604, 15.636], [9.418, 8.618, 18.106], [9.137, 3.02, 23.465], [5.634, 5.83, 23.41], [5.272, 7.293, 19.682], [7.387, 1.874, 23.035], [0.166, 5.92, 19.348], [7.385, 8.592, 21.651], [2.135, 0.576, 23.404], [3.885, 1.87, 23.036], [10.504, 3.949, 15.316], [2.203, 9.626, 19.817], [6.385, 2.052, 14.701], [5.719, 4.537, 15.552], [5.628, 5.561, 12.88], [1.264, 8.655, 15.485], [8.99, 8.486, 16.079], [3.658, 3.985, 17.974], [1.348, 2.606, 16.243], [5.4, 8.883, 17.322], [5.651, 1.254, 17.537], [6.413, 7.078, 15.439], [0.314, 2.896, 13.638], [4.916, 0.022, 16.488], [4.722, 1.689, 13.79], [8.908, 0.26, 14.72], [6.966, 8.511, 16.328], [8.824, 2.778, 16.212], [5.809, 3.589, 17.63], [7.433, 2.376, 18.963], [10.115, 9.205, 14.804], [6.921, 4.091, 13.628], [0.943, 1.31, 13.086], [7.778, 1.058, 15.728], [8.028, 0.532, 11.968], [0.894, 0.394, 14.622]]}, "run_times": ["melt and quench of 2 cells with the learned potential PET-MAD, 64 runs (167 atoms): 3,027 to 7,310 s each on 4 vCPUs (AMD EPYC, Intel Xeon).", "r²SCAN relaxation, 128 runs (167 atoms): 113 to 884 s each on 16 vCPUs (AMD EPYC, Intel Xeon).", "HSE06 single point, 4 runs (167 atoms): 478 to 940 s each on 16 vCPUs (AMD EPYC, Intel Xeon)."]}